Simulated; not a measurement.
{"formula": "RbPuGe2Cl8", "space_group": "P-1", "property": "Bader charges", "method": {"name": "r²SCAN+U (U = 1 eV on Pu), with Bader's analysis of the density", "program": "our DFT code", "known_error": "In our tests on over 100 crystals, our DFT code's and VASP's mean charges of an element differed by 0.01 e in the median, and by about 0.3 e at most, in perchlorates, where our DFT code's match a calculation with all the electrons."}, "notes": ["Sites are numbered by element in the order of the structure's list, and are given only where an element's atoms differ by 0.05 e or more.", "A Bader charge is not an oxidation state: in a salt it's usually smaller, and in an alloy it also counts how the atoms share the space.", "Our own script averages the atoms' charges, and gives any maximum of the density on a bond between two like atoms of a non-metal or metalloid to those atoms.", "The values leave out spin–orbit coupling.", "The remaining notes are on the crystal's structure and ground state.", "With spin–orbit coupling a gap in r²SCAN+U is usually too narrow, so it needn't be nearer the real one than the gap without.", "r²SCAN+U can choose the wrong magnetic order, or give one to a crystal that really has none."], "caution": "The crystal's structure or ground state is in some doubt; see the notes after the results.", "structure": {"cell": {"a": 6.086, "b": 6.897, "c": 9.35, "alpha": 84, "beta": 88.82, "gamma": 87.02}, "sites": [["Rb", "1a", 0, 0, 0], ["Pu", "1b", 0, 0, 0.5], ["Ge", "2i", 0.4796, 0.4624, 0.2642], ["Cl", "2i", 0.2248, 0.8219, 0.2976], ["Cl", "2i", 0.2532, 0.3326, 0.4615], ["Cl", "2i", 0.2813, 0.862, 0.7185], ["Cl", "2i", 0.2595, 0.3828, 0.0882]], "relaxed_in": "r²SCAN+U (U = 1 eV on Pu)", "starting_structure": "a calculated one from the Alexandria database"}, "values": {"mean_charges_e": {"Rb": 0.89, "Pu": 2.08, "Ge": 1.19, "Cl": -0.67}, "charges_of_unlike_sites_e": {"Cl1": -0.71, "Cl2": -0.65, "Cl3": -0.69, "Cl4": -0.63}, "mean_basin_volumes_Å3": {"Rb": 28.8, "Pu": 20.9, "Ge": 21.3, "Cl": 33.9}}, "ground_state": {"method": "r²SCAN+U", "program": "our DFT code", "energy_above_hull_meV_per_atom": 67, "magnetic_order": "ferromagnetic", "kind_of_order_is_decided_in_this_method": false}, "notes_on_the_results": {"notes": ["The basins leave out 7% of the cell, where the density is under 0.001 electrons per bohr³.", "The remaining notes are on the crystal's structure and ground state.", "The ground state's moments on plutonium are the spins alone, without the orbital moments that spin–orbit coupling brings. The real moments on plutonium, and their order, may be quite different, or they may vanish.", "The magnetic order is undecided, since the lowest states are too close to rank with confidence."]}, "run_times": {"this_property": ["Our DFT code, r²SCAN+U single point with Bader charges (12 atoms, 96 k-points, spin-polarised): 78 s on 16 vCPUs (Intel Xeon)."]}}